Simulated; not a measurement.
{"formula": "Pt5ZnAl2", "space_group": "Cmmm", "property": "relaxed structure and formation energy", "method": {"name": "r²SCAN", "program": "our DFT code", "known_error": "On alloys and other crystals with few anions or none in our tests, it missed measured formation enthalpies by 0.05 eV per atom and volumes by 1.5% on average. Its competing phases and elements may have used any of our builds. Put on one zero, their energies agreed within 0.13 meV per atom in nine of ten, but about one magnetic run in fifty ended in another state."}, "notes": ["A learned potential took the relaxation's first steps, and DFT finished it. No distortion of lower symmetry was looked for, except any that an order of spins or orbitals brings, so the crystal may be unstable against one.", "The values with spin–orbit coupling rest on a further run, with no atom moved. All the others leave it out. In our tests on six compounds, our DFT code and VASP differed by 0.01 eV per atom on average in the coupling's effect on the formation energy.", "The hull is built from a list of measured and predicted phases of these elements, in the same method. Most of those were relaxed by a learned potential and then loosely by DFT, which in a few left the potential's cell as it was.", "In our tests the cohesive energies of 22 transition metals missed by 0.4 eV per atom on average, and a compound carries its elements' errors in proportion.", "The states at the Fermi level are averaged over about 0.1 eV.", "A label such as Pt1 counts that element's sites, in the structure's order.", "The formation energy is relative to fcc Pt, hcp Zn and fcc Al.", "Our list of phases has no other structure of this formula, so none was compared."], "values": {"formation_energy_eV_per_atom": -0.834, "energy_above_hull_meV_per_atom": 4, "cohesive_energy_eV_per_atom": 5.47, "band_gap_eV": 0.0, "states_at_fermi_level_per_eV_per_atom": 0.14, "unenhanced_sommerfeld_coefficient_mJ_per_K2_per_mol_of_atoms": 0.34, "density_g_per_cm3": 15.7, "volume_Å3_per_atom": 14.48, "magnetic_order": "none", "formation_energy_with_spin_orbit_eV_per_atom": -0.801, "band_gap_with_spin_orbit_eV": 0.0, "states_at_fermi_level_with_spin_orbit_per_eV_per_atom": 0.16, "dimensions_of_bonding": 3, "is_polar": false, "nearest_neighbours_Å": {"Pt–Zn": 2.55, "Pt–Al": 2.66}, "neighbours": {"Pt1": "4 Al at 2.66 Å and 8 Pt (4 at 2.71 and 4 at 2.85 Å) [cuboctahedron]", "Pt2": "4 Al at 2.70 Å, 6 Pt (2 at 2.71 and 4 at 2.82 Å) and 2 Zn at 2.71 Å [cuboctahedron]", "Pt3": "2 Zn at 2.55 Å, 4 Al at 2.73 Å and 6 Pt (4 at 2.82 and 2 at 2.85 Å)", "Zn": "8 Pt (4 at 2.55 and 4 at 2.71 Å) and 4 Al at 2.96 Å [cuboctahedron]", "Al": "10 Pt (2 at 2.66, 4 at 2.70 and 4 at 2.73 Å) and 2 Zn at 2.96 Å [cuboctahedron]"}, "shortest_distances_of_other_pairs_Å": {"Al–Al": 3.58, "Zn–Zn": 3.95}, "lowest_mixture_of_other_formulas": [{"formula": "Pt2Al", "space_group": "Pmma", "share_of_atoms": 0.75, "formation_energy_eV_per_atom": -0.906, "structure_is_from": "the Materials Project"}, {"formula": "PtZn", "space_group": "P4/mmm", "share_of_atoms": 0.25, "formation_energy_eV_per_atom": -0.632, "structure_is_from": "the Materials Project"}], "energy_above_that_mixture_meV_per_atom": 4}, "structure": {"cell": {"a": 7.35, "b": 7.985, "c": 3.946}, "sites": [["Pt", "2a", 0, 0, 0], ["Pt", "4e", 0.25, 0.25, 0], ["Pt", "4h", 0.28, 0, 0.5], ["Zn", "2b", 0.5, 0, 0], ["Al", "4j", 0, 0.2243, 0.5]], "relaxed_in": "r²SCAN", "before_relaxation": {"source": "a calculated one, made by putting other elements into a structure from the Materials Project or the Crystallography Open Database and relaxing it with the learned potential PET-OMat", "space_group": "Cmmm", "cell": {"a": 7.458, "b": 8.023, "c": 3.966}, "sites": [["Pt", "2a", 0, 0, 0], ["Pt", "4e", 0.25, 0.25, 0], ["Pt", "4h", 0.2781, 0, 0.5], ["Zn", "2b", 0.5, 0, 0], ["Al", "4j", 0, 0.2259, 0.5]]}}, "notes_on_the_results": {"notes": ["No lower state came from starting with parallel spins.", "Its electrons could fill whole bands, but these overlap the next by at least 0.83 eV."]}, "run_times": {"relaxation_and_ground_state": ["The learned potential PET-MAD, first guess at the structure, which DFT may not use (8 atoms): 7 s on 4 vCPUs (AMD EPYC).", "Our DFT code, r²SCAN single point, 5 runs (8 atoms): from 9 s (72 k-points, spin-polarised) to 18 s (800 k-points) on 4 vCPUs (AMD EPYC), summing to 65 s.", "Our DFT code, r²SCAN relaxation, 2 runs (8 atoms): 7 s (800 k-points, 4 steps) and 10 s (300 k-points, 5 steps) on 16 vCPUs (AMD EPYC).", "Our DFT code, r²SCAN single point with band energies (8 atoms, 360 k-points, bands at 283 k-points): 5 s on 16 vCPUs (AMD EPYC).", "Our DFT code, r²SCAN single point with density of states (8 atoms, 192 k-points, 1,536-point k-mesh for the density of states): 9 s on 16 vCPUs (AMD EPYC).", "Our DFT code, r²SCAN+SOC single point with density of states (8 atoms, 192 k-points, 1,536-point k-mesh for the density of states): 20 s on 16 vCPUs (AMD EPYC).", "Together these used 18 vCPU-minutes."]}}